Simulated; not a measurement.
{"material": "amorphous Hf₀.₈Ti₀.₂O₂ on GaN", "family": "amorphous insulators on GaN and silicon carbide", "design": {"channel": "GaN", "host": "Hf", "guest": "Ti", "share": 0.2, "nitrogen": 0}, "what": "one cell of amorphous Hf₀.₈Ti₀.₂O₂", "formula": "Hf28Ti7O70", "method": "Quenched from the melt with the learned potential PET-MAD, which also gave the vibrations, and relaxed with its cell in r²SCAN (our DFT code). The gap with vibrations is from one snapshot, so its difference from the gap at rest is noisy. A gap is at Γ. It passes over one filled level for every 20 anions, and up to as many empty ones that are spread over fewer than ten atoms. The optical permittivity is from r²SCAN in VASP.", "check_against_measurements": {"summary": "Barriers for holes were compared with 18 photoemission values from three groups, mostly of simple oxides on GaN. A change of insulator within one group's values was 0.63 eV off, against 1.03 eV for predicting no change, but among the metal oxides alone it was hardly better than predicting no change. Barriers for electrons failed the same check (1.6 eV off, no better than no change), and oxynitrides, the interface's own dipole and the other properties are unchecked.", "properties": {"barrier for holes": {"bar": "missed, with an error in a change of 0.63 eV, where 0.5 was allowed and predicting no change gives 1.03", "least_change_taken_as_resolved": "0.65 eV"}}, "failed": {"barrier for electrons": "an error in a change of 1.63 eV, against a bar of 0.50 and 1.60 for predicting no change"}}, "known_limit": "Against 12 measured cases on GaN and SiC, ten of this method's conduction edges were within about 0.8 eV, as often high as low. MgO's was about 3 eV too low, and that of an oxide of Al and Ti 1.5 eV too high. So a change in the barrier for electrons between insulators was no better than predicting none.", "caveats": ["By our own rule, a cell is partly crystallised if its cations' strongest Bragg peak is over half a perfect crystal's. Glassy ones have 0.15 to 0.4 of it, and some lie between.", "The hybrid's gaps of these glasses can miss those of real films by about 2 eV either way. Silica's is 9.9 eV against a measured 8.9 (Afanas'ev and Stesmans, 2000), and MgO's barriers on GaN are 2.3 eV for holes and 0.1 for electrons, against a measured 1.2 and 2.8 (Supardan and colleagues, 2019)."], "quench_ps": 14.1, "partly_crystallised": false, "density_g_cm3": 8.4, "optical_permittivity_zz": 4.473, "gap_ev": {"r2scan": 3.816, "hse06": 5.093, "dielectric_dependent_pbe0": 5.599, "dielectric_dependent_pbe0_with_vibrations": 4.984}, "cations": {"Hf": {"anions_around": 6.786, "median_bond_angstrom": 2.133}, "Ti": {"anions_around": 5.571, "median_bond_angstrom": 1.935}}, "largest_force_left_ev_angstrom": 0.034, "structure_from_learned_potential": {"lattice_angstrom": [[10.949, 0.0, 0.0], [0.0, 10.949, 0.0], [0.0, 0.0, 10.949]], "sites_fractional": [["O", 0.2992, 0.6424, 0.5536], ["Hf", 0.824, 0.4502, 0.9863], ["Hf", 0.4248, 0.7745, 0.1528], ["O", 0.7841, 0.1322, 0.7294], ["Hf", 0.1628, 0.5257, 0.4908], ["Hf", 0.3938, 0.0305, 0.6197], ["O", 0.3323, 0.4638, 0.8604], ["O", 0.6352, 0.1928, 0.0633], ["O", 0.9897, 0.1907, 0.5871], ["O", 0.6111, 0.9912, 0.4609], ["O", 0.2975, 0.2633, 0.3225], ["O", 0.1367, 0.1331, 0.1893], ["O", 0.9453, 0.469, 0.1437], ["Ti", 0.0885, 0.0634, 0.6338], ["O", 0.2041, 0.9227, 0.2688], ["Ti", 0.6793, 0.0759, 0.5877], ["Hf", 0.3127, 0.0867, 0.2682], ["Hf", 0.5686, 0.3042, 0.2039], ["Hf", 0.6514, 0.6669, 0.9209], ["Hf", 0.7634, 0.5484, 0.2573], ["O", 0.4288, 0.3716, 0.1161], ["O", 0.7673, 0.773, 0.4448], ["O", 0.241, 0.3865, 0.5691], ["O", 0.3808, 0.7531, 0.3424], ["O", 0.0968, 0.975, 0.4873], ["Hf", 0.3633, 0.7339, 0.7136], ["Hf", 0.9526, 0.8424, 0.5144], ["O", 0.2965, 0.8689, 0.601], ["O", 0.2956, 0.8034, 0.0188], ["Ti", 0.3292, 0.3167, 0.9688], ["O", 0.1632, 0.9715, 0.9235], ["O", 0.0553, 0.7927, 0.128], ["O", 0.2037, 0.3777, 0.1059], ["O", 0.5063, 0.6357, 0.792], ["O", 0.0891, 0.7299, 0.4601], ["Hf", 0.116, 0.7819, 0.9448], ["O", 0.736, 0.042, 0.2003], ["Hf", 0.3492, 0.9674, 0.9499], ["Hf", 0.6301, 0.1681, 0.859], ["O", 0.7647, 0.0393, 0.9382], ["O", 0.3415, 0.0145, 0.4325], ["O", 0.779, 0.9329, 0.6137], ["O", 0.4987, 0.135, 0.2393], ["Hf", 0.5081, 0.4436, 0.786], ["Hf", 0.0583, 0.3226, 0.2108], ["O", 0.9091, 0.6584, 0.2756], ["O", 0.5259, 0.0344, 0.957], ["O", 0.0744, 0.5322, 0.6617], ["O", 0.6309, 0.4767, 0.9173], ["Hf", 0.6988, 0.7477, 0.6157], ["O", 0.5203, 0.7442, 0.5726], ["O", 0.3402, 0.4952, 0.3759], ["O", 0.749, 0.6085, 0.0779], ["O", 0.727, 0.3859, 0.156], ["O", 0.5555, 0.3531, 0.3811], ["Hf", 0.8885, 0.5406, 0.6984], ["O", 0.084, 0.5959, 0.9856], ["Hf", 0.0345, 0.9597, 0.2151], ["Hf", 0.7128, 0.9127, 0.3369], ["O", 0.2432, 0.1027, 0.6833], ["O", 0.7887, 0.2757, 0.9102], ["O", 0.585, 0.87, 0.2196], ["Hf", 0.3812, 0.3255, 0.4743], ["O", 0.6266, 0.3174, 0.7139], ["O", 0.2982, 0.1498, 0.0035], ["O", 0.4603, 0.1906, 0.556], ["O", 0.9772, 0.2642, 0.0479], ["O", 0.5423, 0.7638, 0.0191], ["O", 0.9668, 0.0316, 0.0633], ["O", 0.9962, 0.9321, 0.6827], ["Hf", 0.1083, 0.1451, 0.9741], ["Ti", 0.901, 0.253, 0.7579], ["Hf", 0.6635, 0.3866, 0.5427], ["O", 0.6041, 0.6036, 0.3277], ["O", 0.3987, 0.9675, 0.1375], ["O", 0.9144, 0.2148, 0.2755], ["O", 0.7081, 0.8026, 0.798], ["O", 0.3993, 0.9006, 0.7883], ["O", 0.9073, 0.9312, 0.344], ["O", 0.9625, 0.4123, 0.8359], ["O", 0.8545, 0.3694, 0.6269], ["O", 0.211, 0.6847, 0.806], ["O", 0.052, 0.3843, 0.3941], ["Hf", 0.1463, 0.4952, 0.8402], ["Hf", 0.2406, 0.8393, 0.434], ["Hf", 0.4654, 0.6214, 0.4448], ["Ti", 0.3058, 0.4732, 0.2067], ["O", 0.4907, 0.4664, 0.5795], ["O", 0.9502, 0.8248, 0.8938], ["O", 0.734, 0.2095, 0.496], ["O", 0.1496, 0.5553, 0.2651], ["O", 0.3678, 0.6002, 0.1395], ["O", 0.0101, 0.1382, 0.8137], ["Hf", 0.9047, 0.2838, 0.4467], ["Hf", 0.844, 0.9343, 0.8052], ["O", 0.7112, 0.5598, 0.6216], ["O", 0.5657, 0.0576, 0.7119], ["Hf", 0.8261, 0.1537, 0.0774], ["O", 0.4692, 0.2763, 0.8788], ["Ti", 0.0295, 0.6217, 0.1717], ["Ti", 0.5712, 0.0288, 0.1228], ["O", 0.8251, 0.5897, 0.8603], ["O", 0.1749, 0.3083, 0.8887], ["O", 0.7953, 0.4321, 0.406], ["O", 0.8927, 0.7134, 0.6356]]}, "structure_after_r2scan": {"lattice_angstrom": [[11.229, 0.125, 0.197], [0.125, 10.806, -0.157], [0.197, -0.157, 10.519]], "sites_fractional": [["O", 0.3088, 0.6551, 0.5395], ["Hf", 0.8553, 0.4451, 0.9963], ["Hf", 0.4218, 0.784, 0.1428], ["O", 0.7897, 0.1087, 0.7279], ["Hf", 0.1629, 0.5434, 0.4872], ["Hf", 0.4045, 0.0293, 0.6098], ["O", 0.3346, 0.4653, 0.8608], ["O", 0.6353, 0.2073, 0.0668], ["O", 0.9972, 0.1908, 0.5932], ["O", 0.5805, 0.9987, 0.4693], ["O", 0.2707, 0.2637, 0.3539], ["O", 0.1378, 0.141, 0.1875], ["O", 0.9493, 0.4751, 0.1667], ["Ti", 0.0879, 0.0524, 0.6355], ["O", 0.2132, 0.9235, 0.2569], ["Ti", 0.6876, 0.0691, 0.5853], ["Hf", 0.3062, 0.0974, 0.2648], ["Hf", 0.5715, 0.3358, 0.2105], ["Hf", 0.6642, 0.656, 0.9189], ["Hf", 0.7663, 0.5611, 0.2717], ["O", 0.4311, 0.3943, 0.1164], ["O", 0.6861, 0.7215, 0.3945], ["O", 0.2418, 0.4233, 0.609], ["O", 0.4008, 0.7584, 0.3361], ["O", 0.0916, 0.973, 0.4667], ["Hf", 0.3701, 0.7382, 0.7147], ["Hf", 0.9561, 0.8361, 0.4936], ["O", 0.2875, 0.875, 0.6061], ["O", 0.3217, 0.8028, 0.9797], ["Ti", 0.3277, 0.3216, 0.9661], ["O", 0.1674, 0.9681, 0.9393], ["O", 0.0646, 0.7912, 0.1375], ["O", 0.2105, 0.374, 0.1096], ["O", 0.5103, 0.6429, 0.8022], ["O", 0.1051, 0.7284, 0.4513], ["Hf", 0.1316, 0.7695, 0.9474], ["O", 0.7211, 0.0664, 0.2267], ["Hf", 0.3534, 0.9799, 0.9383], ["Hf", 0.6353, 0.1715, 0.8638], ["O", 0.7658, 0.0411, 0.9585], ["O", 0.343, 0.0159, 0.4269], ["O", 0.7716, 0.9115, 0.5437], ["O", 0.4752, 0.1645, 0.225], ["Hf", 0.5106, 0.4479, 0.7921], ["Hf", 0.0688, 0.3312, 0.2241], ["O", 0.9157, 0.6694, 0.3032], ["O", 0.5313, 0.038, 0.9538], ["O", 0.0588, 0.5532, 0.6494], ["O", 0.6362, 0.4753, 0.9181], ["Hf", 0.6937, 0.7422, 0.6042], ["O", 0.5164, 0.7451, 0.5775], ["O", 0.3468, 0.4956, 0.3726], ["O", 0.771, 0.6045, 0.0857], ["O", 0.7489, 0.374, 0.1585], ["O", 0.5449, 0.3158, 0.402], ["Hf", 0.8833, 0.5352, 0.6863], ["O", 0.0835, 0.5867, 0.9806], ["Hf", 0.04, 0.9685, 0.223], ["Hf", 0.6988, 0.9156, 0.3414], ["O", 0.2295, 0.0853, 0.6907], ["O", 0.7987, 0.2767, 0.9079], ["O", 0.5821, 0.8901, 0.2095], ["Hf", 0.3703, 0.334, 0.4938], ["O", 0.6246, 0.3109, 0.7114], ["O", 0.2961, 0.1551, 0.0009], ["O", 0.4087, 0.2092, 0.6094], ["O", 0.9788, 0.278, 0.0511], ["O", 0.557, 0.714, 0.0531], ["O", 0.9649, 0.04, 0.075], ["O", 0.9771, 0.9219, 0.667], ["Hf", 0.1094, 0.1474, 0.9748], ["Ti", 0.9061, 0.2458, 0.7614], ["Hf", 0.6582, 0.3803, 0.5404], ["O", 0.5844, 0.526, 0.2951], ["O", 0.3989, 0.974, 0.1284], ["O", 0.9268, 0.2087, 0.2808], ["O", 0.7262, 0.8052, 0.7899], ["O", 0.4172, 0.9112, 0.772], ["O", 0.8954, 0.9175, 0.3305], ["O", 0.9764, 0.399, 0.8178], ["O", 0.8419, 0.3597, 0.634], ["O", 0.2148, 0.6742, 0.7927], ["O", 0.0467, 0.387, 0.4166], ["Hf", 0.1566, 0.4835, 0.8057], ["Hf", 0.2513, 0.8406, 0.4297], ["Hf", 0.4771, 0.6227, 0.4349], ["Ti", 0.305, 0.4876, 0.2013], ["O", 0.491, 0.4742, 0.5813], ["O", 0.9707, 0.822, 0.8973], ["O", 0.739, 0.199, 0.4914], ["O", 0.1422, 0.5396, 0.2783], ["O", 0.3188, 0.6301, 0.1361], ["O", 0.0042, 0.1166, 0.8184], ["Hf", 0.9069, 0.2807, 0.4558], ["Hf", 0.8581, 0.9338, 0.8271], ["O", 0.701, 0.5568, 0.6353], ["O", 0.5695, 0.0676, 0.7066], ["Hf", 0.8227, 0.1683, 0.1017], ["O", 0.4753, 0.2803, 0.8878], ["Ti", 0.0306, 0.6267, 0.1865], ["Ti", 0.5662, 0.0487, 0.1275], ["O", 0.8377, 0.583, 0.8605], ["O", 0.1803, 0.305, 0.878], ["O", 0.794, 0.4315, 0.4113], ["O", 0.8751, 0.6944, 0.5821]]}, "run_times": ["r²SCAN and HSE06 on the channel's crystal in our DFT code (4 atoms): 11 s on 16 vCPUs (Intel Xeon).", "melt, quench and vibrations of the glass with PET-MAD, 6 runs (105 atoms): 1,038 to 2,885 s each on 4 vCPUs (AMD EPYC, Intel Xeon).", "r²SCAN relaxation of the glass in our DFT code, 6 runs (105 atoms): 262 to 854 s each on 16 vCPUs (AMD EPYC, Intel Xeon).", "levels of the glass in our DFT code, once with HSE06 and twice with dielectric-dependent PBE0, 6 runs (105 atoms): 416 to 771 s each on 16 vCPUs (AMD EPYC, Intel Xeon).", "melt and quench of the insulator on the channel with PET-MAD, 10 runs (282 atoms): 707 to 2,225 s each on 16 vCPUs (AMD EPYC, Intel Xeon).", "r²SCAN relaxation of the stack in our DFT code, 10 runs (372 atoms): 356 to 1,303 s each on 16 vCPUs (AMD EPYC, Intel Xeon)."]}